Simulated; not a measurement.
{"film": "amorphous In–Zn oxide (In:Zn = 2:1)", "defect": "one added H", "method": "Plane-wave PAW DFT in VASP 6.6.1, with the potentials In_d, Ga_d_GW, Zn, O and H, at 450 eV, in a periodic amorphous cell of about 72 metal atoms, made self-consistent at the one k-point (¼, ¼, ¼). Each run begins with a rough one in PBEsol, which in a charged cell gives a BRMIX warning, as it starts from neutral atoms. Every run is a single point at a structure that r²SCAN relaxed in our DFT code, in a cell that a learned potential had quenched. A defect's structure is a minimum from a search about one site. It needn't be the lowest there, nor its charge the stable one. The cell has one defect for about 100 O, and a uniform background cancels any charge. Its O are matched to the perfect film's by the least movement, which also names any vacant site, and a distance from the defect is from the nearest of that site and its H. r²SCAN and LAK are meta-GGAs, and HSE06 is a screened hybrid. A quadrupole coupling, as NMR sees it, is C_Q = eQV_zz/h, where V_zz is the largest principal value in size of the electric field gradient at the nucleus, with the atoms at rest and no spin. η is that tensor's asymmetry, from 0 to 1, and near 1 the sign of C_Q means little. Q is 2.85783 for ²H, −25.58 for ¹⁷O, 772 for ¹¹⁵In, 107 for ⁷¹Ga and 122 for ⁶⁷Zn, in mb (Pyykkö, Mol. Phys. 116, 1328, 2018), the last good to 8%. The cores are frozen, so their polarisation is left out. The atoms described are any H, any hydroxyl's O, the nearest metal to any H on metal and, where electrons are trapped, the nearby metal or pair of metals whose spheres gain most s electrons in r²SCAN. Beside an H, those must also match the metals that hold the electrons in our DFT code. If that leaves no O or no metal, the most changed one is added, which is that within 4 Å whose 1s level the defect moves most, up or down. In, Ga and Zn count as bonded to O within 2.65, 2.35 and 2.5 Å, and to H within 2.45, 2.2 and 2.25, and H to O within 1.3.", "film's_making": "The film is modelled by 8 cubic, periodic and stoichiometric cells of 168 atoms, with no surface and no hydrogen of their own. A learned potential cooled each from a melt, at 30 K/ps from 1,900 to 700 K, at no pressure. Most compositions were cooled more slowly, but those like this one then tend to crystallise. r²SCAN relaxed the cells to zero pressure, though a cube keeps a shear stress of about 1 GPa, and aged them: it put a vacancy (neutral, and +2) or a proton at each O, or a hydride beside each metal atom, relaxed, undid that and relaxed again, and kept any form that was over 0.04 eV lower with no O–O or metal–metal bond. A wider search can still find lower ones. A sputtered or ALD film isn't made so, and its structure may differ.", "known_errors": "Against PySCF's r²SCAN with all electrons in 11 small molecules, the gradients at In, Ga and Zn were on average 10 to 12% too small with the usual potentials, and 2 to 4% with semicore ones, which free the next s and p shells. With either they were about 4% too small at O, and 3% too large at H. In four cells of amorphous InGaZnO₄, semicore potentials raised In's by 10%, Ga's by 9% and Zn's by 4%. No value here is corrected for that. In five defects' cells with the usual potentials, a cutoff of 600 eV or four k-points moved an element's in r²SCAN by under 1% on average. No larger cell was tried, and no second code has repeated a film.", "lab_check": "Against seven measured couplings of Zn, Ga and O in crystalline oxides and hydroxides, r²SCAN's median miss was 20%, which misses our bar of 15%, LAK's 20% and HSE06's 18%. r²SCAN's were 20 to 26% too small at three Ga, 43% at the one Zn, and up to 17% too large at three O. With semicore potentials, which we tried afterwards, its median miss was 18%. We found none at In or H, or in a film.", "series": "Quadrupole couplings: added H atoms in amorphous In–Zn oxide (In:Zn = 2:1)", "cell": {"name": "cell 5, site 141", "atoms_with_no_defect": "In48 Zn24 O96", "side_Å": 12.98, "film's_density_g/cm³": 6.48}, "charge": "+1", "hydrogen_is": "a hydroxyl", "atoms_within_4_Å_of_the_defect_or_described_below,_by_their_numbers_in_this_cell,_xyz_in_Å": "H 168: 0.00 0.00 0.00; O 145: -0.66 0.73 -0.06; O 141: 1.01 -1.41 0.18; Zn 67: 0.51 -1.44 -1.78; In 30: -2.22 -0.08 1.33; O 136: -0.48 0.29 2.54; O 164: -0.71 -0.10 -2.56; In 42: -0.19 2.29 1.39; In 45: 1.81 -0.23 2.00; In 44: -0.53 1.92 -1.93; O 146: 1.91 1.70 1.26; O 105: -1.98 -2.18 1.19; In 13: -0.01 -2.78 1.61; O 84: -0.72 -2.94 -1.48; O 72: -0.20 3.43 -0.45; O 159: -3.47 0.04 -0.40; Zn 54: 2.55 -2.61 -0.36; O 85: -2.40 2.63 1.27; In 5: -2.86 -0.10 -2.56; O 78: 1.14 -1.94 3.14; O 128: -2.63 2.04 -2.00; O 79: 1.32 2.71 -2.56", "about_this_form": ["This form is a minimum in r²SCAN, but not in HSE06. Relaxing it in HSE06 in our DFT code led to another structure, with a move of 0.8 Å. All values here, HSE06's included, are at r²SCAN's structure."], "nuclei": [{"nucleus": "²H of atom 168", "is": "a hydroxyl's H", "neighbours_(and_how_many_O_each_metal_has)": "nearest O at 0.986 and 1.75 Å; its O has In at 2.19 Å (6 O), In at 2.23 Å (5 O), In at 2.23 Å (5 O)", "C_Q_MHz": {"r²SCAN": 0.224, "LAK": 0.223, "HSE06": 0.226}, "η": {"r²SCAN": 0.05, "LAK": 0.06, "HSE06": 0.05}}, {"nucleus": "¹⁷O of atom 145", "is": "a hydroxyl's O", "neighbours_(and_how_many_O_each_metal_has)": "In at 2.19 Å (6 O), In at 2.23 Å (5 O), In at 2.23 Å (5 O); H at 0.986 Å", "from_the_defect_Å": 0.99, "in_the_perfect_film": "Zn at 2.04 Å (4 O), In at 2.14 Å (6 O), In at 2.15 Å (5 O), In at 2.17 Å (5 O)", "moved_from_there_Å": 0.1, "in_the_perfect_film_in_r²SCAN": {"C_Q_MHz": 3.51, "η": 0.25}, "C_Q_MHz": {"r²SCAN": -5.19, "LAK": -5.5, "HSE06": -5.17}, "η": {"r²SCAN": 0.6, "LAK": 0.56, "HSE06": 0.62}}, {"nucleus": "⁶⁷Zn of atom 67", "is": "the most changed metal within 4 Å", "neighbours": "O at 1.96, 1.97, 2.01 and 2.02 Å; nearest metal Zn at 2.75 Å", "from_the_defect_Å": 2.35, "in_the_perfect_film": "O at 1.89, 1.93, 2.01 and 2.04 Å; nearest metal Zn at 3.07 Å", "moved_from_there_Å": 1.06, "in_the_perfect_film_in_r²SCAN": {"C_Q_MHz": 43.8, "η": 0.53}, "C_Q_MHz": {"r²SCAN": -15.2, "LAK": -15.5, "HSE06": -16.0}, "η": {"r²SCAN": 0.15, "LAK": 0.15, "HSE06": 0.15}}], "other_atoms_within_4_Å": {"columns": "the atom (and its neighbours), its distance from the defect in Å, C_Q in MHz in the perfect film in r²SCAN, the same here in r²SCAN, LAK and HSE06, and η here in r²SCAN", "rows": ["O 141 (In2Zn2) 1.74 1.80 -3.21 -3.09 -3.32 0.66", "In 30 (5 O) 2.59 143 130 129 137 0.75", "O 136 (In4) 2.60 2.57 3.05 2.89 3.26 0.80", "O 164 (In3Zn) 2.66 0.85 2.00 1.94 2.05 0.29", "In 42 (6 O) 2.68 -200 -157 -154 -162 0.58", "In 45 (6 O, was 5 O) 2.70 -212 243 240 257 0.89", "In 44 (5 O) 2.78 211 282 280 298 0.60", "O 146 (In2Zn) 2.85 5.04 4.65 4.24 4.95 0.33", "O 105 (In3) 3.18 2.99 3.46 3.16 3.71 0.18", "In 13 (5 O) 3.22 156 -142 -141 -150 0.55", "O 84 (In2Zn2) 3.37 2.62 -2.13 -2.01 -2.22 0.69", "O 72 (In3Zn) 3.46 1.60 -1.48 -1.42 -1.53 0.93", "O 159 (In2Zn2) 3.50 -1.99 -2.14 -2.03 -2.29 0.72", "Zn 54 (4 O) 3.67 20.3 -23.9 -24.3 -24.7 0.62", "O 85 (InZn2) 3.78 4.50 4.48 4.23 4.64 0.17", "In 5 (6 O) 3.84 -158 -176 -175 -184 0.68", "O 78 (In3Zn) 3.86 0.90 -1.14 -1.07 -1.25 0.98", "O 128 (In3Zn) 3.88 -2.13 -2.40 -2.23 -2.57 0.76", "O 79 (In3Zn) 3.95 2.08 2.72 2.65 2.75 0.33"]}, "run_times": ["r²SCAN ground state, with core levels and field gradients, in VASP, 2 runs (168 to 169 atoms): 722 to 785 s each on 16 vCPUs (AMD EPYC).", "LAK ground state, with core levels and field gradients, in VASP (169 atoms): 869 s on 16 vCPUs (AMD EPYC).", "HSE06 ground state, with core levels and field gradients, in VASP (169 atoms): 1,960 s on 16 vCPUs (AMD EPYC)."]}